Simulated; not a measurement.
{"series": "A free film of a compound in the phase polar orthorhombic (Pca2₁) with (101) faces, 3 layers of cations thick, at its crystal's own lattice, bare", "what_changes": "the compound", "about": "These values are gathered from the members' own records, and the series may have further members that aren't given here. A pair of members is compared in the methods that have both. The methods disagree on it if two put it in opposite orders, each by more than any stated margin, and it's otherwise too close to tell if one is within that margin. Signs are counted likewise. A percentage is null where the mean size is within the margin. Agreement between methods doesn't show that they're right.", "quantities": [{"quantity": "the film's energy over the compound's usual crystal, in meV per cation", "methods_and_checks": ["Single points, in VASP unless another code is named, on r²SCAN+rVV10 structures that the learned potential PET-MAD searched, at 0 K with static nuclei. One-shot HSE06 is HSE06's energy and levels on r²SCAN+rVV10's orbitals, without self-consistency. r²SCAN+rVV10's bare surface energies, as means over Wulff shapes, against 17 measured on oxides, nearly all by calorimetry on powders: 28% off on average (our mark is 25%), and 7 are too large in size; the changes between them are 79% off (mark 50%), and 37 of 49 go the right way. This missed our marks. The measurements disagree too: monoclinic ZrO2 has 3.45 J/m² by its heat of solution (Radha et al., 2009), and 1.93 by that of adsorbing water (Drazin and Castro, 2015). r²SCAN+rVV10's shifts of the outer atoms, against 18 from diffraction on TiO2, Al2O3, MgO and ZnO: 64% off on average (our mark is 40%), and 12 are too large in size; 16 of 18 have the right sign. This missed our marks. A search with twice the effort, from another seed, found a lower form, by over 0.02 J/m², in 0 of 40 bare films that keep their phase. The largest gain was 0.00 J/m², or 0% of their mean surface energy. The records give the forms so found, but a film with no such start may have missed as much."], "members": [{"member": "HfO2", "note": "It has left its phase, as it was cut.", "r²SCAN+rVV10": 1551.4, "r²SCAN": 1378.2, "PBEsol": 1295.5, "LDA": 1479.5, "one-shot HSE06": 1265.4, "HSE06": 1262.9}, {"member": "ZrO2", "note": "It has left its phase, as it was cut.", "r²SCAN+rVV10": 1423.6, "r²SCAN": 1261.7, "PBEsol": 1192.9, "LDA": 1379.2, "one-shot HSE06": 1174.2, "HSE06": 1174.4}, {"member": "Hf0.5Zr0.5O2", "note": "It has left its phase, as it was cut.", "r²SCAN+rVV10": 1486.5, "r²SCAN": 1318.4, "PBEsol": 1244.0, "LDA": 1430.0, "one-shot HSE06": 1218.4, "HSE06": 1217.0}], "agreement": {"margin": 3.0, "all methods": {"on_each_member's_sign": {"agree": 3, "disagree": 0}, "on_each_pair's_order": {"agree": 3, "disagree": 0}}, "r²SCAN against r²SCAN+rVV10": {"on_each_member's_sign": {"agree": 3, "disagree": 0}, "on_each_pair's_order": {"agree": 3, "disagree": 0}, "mean_difference": -168.0, "mean_absolute_difference_as_percent_of_the_mean_size": 11.3, "mean_absolute_difference_in_changes_between_members_as_percent_of_their_mean_size": 8.8}, "PBEsol against r²SCAN+rVV10": {"on_each_member's_sign": {"agree": 3, "disagree": 0}, "on_each_pair's_order": {"agree": 3, "disagree": 0}, "mean_difference": -243.0, "mean_absolute_difference_as_percent_of_the_mean_size": 16.3, "mean_absolute_difference_in_changes_between_members_as_percent_of_their_mean_size": 19.7}, "LDA against r²SCAN+rVV10": {"on_each_member's_sign": {"agree": 3, "disagree": 0}, "on_each_pair's_order": {"agree": 3, "disagree": 0}, "mean_difference": -57.6, "mean_absolute_difference_as_percent_of_the_mean_size": 3.9, "mean_absolute_difference_in_changes_between_members_as_percent_of_their_mean_size": 21.5}, "one-shot HSE06 against r²SCAN+rVV10": {"on_each_member's_sign": {"agree": 3, "disagree": 0}, "on_each_pair's_order": {"agree": 3, "disagree": 0}, "mean_difference": -268.0, "mean_absolute_difference_as_percent_of_the_mean_size": 18.0, "mean_absolute_difference_in_changes_between_members_as_percent_of_their_mean_size": 28.6}, "HSE06 against r²SCAN+rVV10": {"on_each_member's_sign": {"agree": 3, "disagree": 0}, "on_each_pair's_order": {"agree": 3, "disagree": 0}, "mean_difference": -269.0, "mean_absolute_difference_as_percent_of_the_mean_size": 18.1, "mean_absolute_difference_in_changes_between_members_as_percent_of_their_mean_size": 30.8}}}, {"quantity": "the film's gap, in eV", "methods_and_checks": ["Single points, in VASP unless another code is named, on r²SCAN+rVV10 structures that the learned potential PET-MAD searched, at 0 K with static nuclei. One-shot HSE06 is HSE06's energy and levels on r²SCAN+rVV10's orbitals, without self-consistency. The crystals' ionisation energies in HSE06, one-shot or self-consistent, against 9 from photoemission on oxides and GaN: 7% off on average (our mark is 10%), and 3 are too large in size; the changes between them are 71% off (mark 50%), and 24 of 27 go the right way. This missed our marks. A search with twice the effort, from another seed, found a lower form, by over 0.02 J/m², in 0 of 40 bare films that keep their phase. The largest gain was 0.00 J/m², or 0% of their mean surface energy. The records give the forms so found, but a film with no such start may have missed as much. One-shot gaps are wider than self-consistent ones by 10% in TiO2, 32% in CeO2, and within 5% of them in our other compounds that had both."], "members": [{"member": "HfO2", "note": "It has left its phase, as it was cut.", "r²SCAN+rVV10": 3.96, "one-shot HSE06": 5.09, "HSE06": 4.97}, {"member": "ZrO2", "note": "It has left its phase, as it was cut.", "r²SCAN+rVV10": 3.82, "one-shot HSE06": 5.0, "HSE06": 4.9}, {"member": "Hf0.5Zr0.5O2", "note": "It has left its phase, as it was cut.", "r²SCAN+rVV10": 3.88, "one-shot HSE06": 5.07, "HSE06": 4.96}], "agreement": {"margin": 0.05, "all methods": {"on_each_member's_sign": {"agree": 3, "disagree": 0}, "on_each_pair's_order": {"agree": 2, "disagree": 0, "too_close_to_tell": 1}}, "one-shot HSE06 against r²SCAN+rVV10": {"on_each_member's_sign": {"agree": 3, "disagree": 0}, "on_each_pair's_order": {"agree": 2, "disagree": 0, "too_close_to_tell": 1}, "mean_difference": 1.17, "mean_absolute_difference_as_percent_of_the_mean_size": 30.0, "mean_absolute_difference_in_changes_between_members_as_percent_of_their_mean_size": 42.9}, "HSE06 against r²SCAN+rVV10": {"on_each_member's_sign": {"agree": 3, "disagree": 0}, "on_each_pair's_order": {"agree": 2, "disagree": 0, "too_close_to_tell": 1}, "mean_difference": 1.06, "mean_absolute_difference_as_percent_of_the_mean_size": 27.2, "mean_absolute_difference_in_changes_between_members_as_percent_of_their_mean_size": 50.0}}}, {"quantity": "the vacuum's level beside the polarisation's negative face, over that beside its positive one, in eV", "methods_and_checks": ["Single points, in VASP unless another code is named, on r²SCAN+rVV10 structures that the learned potential PET-MAD searched, at 0 K with static nuclei. One-shot HSE06 is HSE06's energy and levels on r²SCAN+rVV10's orbitals, without self-consistency. It hasn't been checked against measurements. A search with twice the effort, from another seed, found a lower form, by over 0.02 J/m², in 0 of 40 bare films that keep their phase. The largest gain was 0.00 J/m², or 0% of their mean surface energy. The records give the forms so found, but a film with no such start may have missed as much."], "members": [{"member": "HfO2", "note": "It has left its phase, as it was cut.", "r²SCAN+rVV10": 0.0, "r²SCAN": 0.0, "PBEsol": 0.0, "LDA": 0.0}, {"member": "ZrO2", "note": "It has left its phase, as it was cut.", "r²SCAN+rVV10": 0.0, "r²SCAN": 0.0, "PBEsol": 0.0, "LDA": 0.0}, {"member": "Hf0.5Zr0.5O2", "note": "It has left its phase, as it was cut.", "r²SCAN+rVV10": -0.07, "r²SCAN": -0.07, "PBEsol": -0.07, "LDA": -0.07}], "agreement": {"margin": 0.05, "all methods": {"on_each_member's_sign": {"agree": 1, "disagree": 0, "too_close_to_tell": 2}, "on_each_pair's_order": {"agree": 2, "disagree": 0, "too_close_to_tell": 1}}, "r²SCAN against r²SCAN+rVV10": {"on_each_member's_sign": {"agree": 1, "disagree": 0, "too_close_to_tell": 2}, "on_each_pair's_order": {"agree": 2, "disagree": 0, "too_close_to_tell": 1}, "mean_difference": 0.0, "mean_absolute_difference_as_percent_of_the_mean_size": null, "mean_absolute_difference_in_changes_between_members_as_percent_of_their_mean_size": null}, "PBEsol against r²SCAN+rVV10": {"on_each_member's_sign": {"agree": 1, "disagree": 0, "too_close_to_tell": 2}, "on_each_pair's_order": {"agree": 2, "disagree": 0, "too_close_to_tell": 1}, "mean_difference": 0.0, "mean_absolute_difference_as_percent_of_the_mean_size": null, "mean_absolute_difference_in_changes_between_members_as_percent_of_their_mean_size": null}, "LDA against r²SCAN+rVV10": {"on_each_member's_sign": {"agree": 1, "disagree": 0, "too_close_to_tell": 2}, "on_each_pair's_order": {"agree": 2, "disagree": 0, "too_close_to_tell": 1}, "mean_difference": 0.0, "mean_absolute_difference_as_percent_of_the_mean_size": null, "mean_absolute_difference_in_changes_between_members_as_percent_of_their_mean_size": null}}}]}